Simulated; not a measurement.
{"formula": "CoNi2InB", "space_group": "P4/mmm", "property": "plasma frequency and Fermi velocity", "method": {"name": "r²SCAN", "program": "The DFT code and BoltzTraP2 26.3.1", "known_error": "In our tests on 28 metals, its plasma frequencies missed the measured ones by 13% in the median and were mostly too high, most of all in the magnets Fe and FeSn, at 1.7 and 2.6 times the measured."}, "notes": ["BoltzTraP2 interpolated the bands from 405 irreducible k-points. The sums over the Fermi surface are at 300 K, without spin–orbit coupling. The plasma frequency is Drude's, unscreened. All electrons are taken to have one mean free path λ, which isn't calculated. Correlations that make electrons heavier are left out.", "These are the figures of the magnetic order that is given, and can change much with that order.", "The remaining notes are on the crystal's structure and ground state.", "r²SCAN puts the magnetic metals Cr, Fe and Co too low in energy beside many of their compounds, so one that has been made can seem unstable, most of all where that element is among its competing phases.", "r²SCAN can give a metal moments that are too large, or that the real one lacks, and can choose the wrong order."], "structure": {"cell": {"a": 3.885, "c": 3.852}, "sites": [["Co", "1a", 0, 0, 0], ["Ni", "2e", 0, 0.5, 0.5], ["In", "1c", 0.5, 0.5, 0], ["B", "1b", 0, 0, 0.5]], "relaxed_in": "r²SCAN", "starting_structure": "a calculated one from the Alexandria database"}, "values": {"plasma_frequency_eV": 3.34, "rms_fermi_velocity_1e5_m_per_s": 3.55, "resistivity_times_mean_free_path_1e-16_ohm_m2": 16.6, "lowest_plasma_frequency_eV": 2.56, "highest_plasma_frequency_eV": 3.67, "resistivity_times_mean_free_path_along_best_axis_1e-16_ohm_m2": 13.9, "resistivity_times_mean_free_path_along_worst_axis_1e-16_ohm_m2": 26.9}, "ground_state": {"method": "r²SCAN", "program": "dft", "energy_above_hull_meV_per_atom": 107, "magnetic_order": "antiferromagnetic"}, "notes_on_the_results": {"notes": ["The plasma frequency is 3.67 eV in the ab plane and 2.56 along c, with a root mean square of 3.34. On their own k-mesh, these sums have 0.39 states per eV and atom at the Fermi level.", "The resistivity times λ is 13.9 × 10⁻¹⁶ Ω m² in the ab plane and 26.9 along c, with a harmonic mean of 16.6."]}, "run_times": {"this_property": ["r²SCAN single point with band energies, 5 runs (10 atoms, 9×9×9 k-mesh, spin-polarised): from 12 s (bands at 66 k-points) to 25 s (bands at 163 k-points) on 16 vCPUs, summing to 99 s.", "BoltzTraP2, band interpolation and Boltzmann transport, 3 runs (10 atoms, 12 bands): from 5 s (66 irreducible k-points) to 7 s (405 irreducible k-points) on 4 vCPUs (AMD EPYC), summing to 18 s.", "Together these used 28 vCPU-minutes."]}}